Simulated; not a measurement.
{"formula": "LiMg(NH3)2(BH4)3", "space_group": "P6_3/m", "property": "Seebeck coefficient against doping and temperature", "of": {"carriers": "holes"}, "method": {"name": "Boltzmann equation at a constant relaxation time, on HSE06's bands with spin–orbit coupling, as our own script fitted them to its levels and r²SCAN's", "program": "The DFT code and BoltzTraP2 26.3.1", "known_error": "In our only tests with gaps over 1 eV in r²SCAN, on three oxides and TiCoSb, whose gaps reach 2.2 eV, it fell short of all 14 measured coefficients, typically by a third."}, "notes": ["BoltzTraP2 interpolated the bands from 30 k-points that symmetry leaves distinct, and misses further points near the edges by about 5 meV.", "Each mass is that of one parabolic band with as many holes and the same conductivity or Seebeck coefficient.", "The values without an axis are for grains of all orientations side by side.", "While one sign of carrier conducts, the coefficient depends on how the relaxation time changes with energy, and not on its length. The second set of values has scattering in proportion to the density of states, which in doped crystals missed measurements by more, nearly always falling short, and sometimes had the wrong sign.", "Doping only moves the Fermi level in the static crystal's bands, which is crude at 10²¹ per cm³. Phonon drag and polarons are left out, and whether the crystal can be so doped or so heated isn't calculated.", "The remaining notes are on the crystal's structure and ground state.", "The gap in r²SCAN is typically 20 to 30% too narrow, by our tests."], "caution": "Some of these results are doubtful; see the notes after them.", "structure": {"cell": {"a": 7.778, "c": 7.845}, "sites": [["Li", "2b", 0, 0, 0], ["Mg", "2c", "1/3", "2/3", 0.25], ["B", "6h", 0.0567, 0.3061, 0.25], ["N", "4f", "1/3", "2/3", 0.5205], ["H", "6h", 0.0313, 0.4496, 0.25], ["H", "6h", 0.1247, 0.7674, 0.25], ["H", "12i", 0.0221, 0.7881, 0.6216], ["H", "12i", 0.227, 0.6921, 0.5698]], "relaxed_in": "r²SCAN", "starting_structure": "a calculated one from the Open Quantum Materials Database"}, "values": {"net_doping_per_cm3": [1e+18, 1e+19, 1e+20, 1e+21], "seebeck_coefficient_microvolt_per_K": {"300 K": [704, 507, 315, 157], "600 K": [806, 608, 410, 218], "900 K": [856, 658, 460, 264]}, "seebeck_coefficient_with_scattering_by_density_of_states_microvolt_per_K": {"300 K": [601, 403, 210, 56], "600 K": [726, 528, 331, 148], "900 K": [800, 602, 405, 216]}, "seebeck_coefficient_by_axis_microvolt_per_K": {"a": {"300 K": [718, 520, 329, 173], "600 K": [810, 612, 414, 219], "900 K": [850, 652, 454, 256]}, "c": {"300 K": [675, 477, 283, 110], "600 K": [793, 595, 398, 213], "900 K": [872, 674, 477, 287]}}, "conductivity_over_relaxation_time_1e18_per_ohm_m_s": {"300 K": [0.0052, 0.051, 0.5, 4.1], "600 K": [0.0031, 0.031, 0.31, 2.8], "900 K": [0.0023, 0.023, 0.23, 2.2]}, "conductivity_over_relaxation_time_by_axis_1e18_per_ohm_m_s": {"a": {"300 K": [0.0053, 0.053, 0.52, 4.5], "600 K": [0.0035, 0.035, 0.35, 3.2], "900 K": [0.0026, 0.026, 0.26, 2.4]}, "c": {"300 K": [0.0048, 0.048, 0.46, 3.2], "600 K": [0.0023, 0.023, 0.23, 2.0], "900 K": [0.0017, 0.017, 0.17, 1.6]}}, "fermi_level_below_the_valence_band_top_eV": {"300 K": [-0.14, -0.08, -0.02, 0.05], "600 K": [-0.37, -0.25, -0.13, 0.0], "900 K": [-0.61, -0.43, -0.25, -0.07]}, "conductivity_mass_in_electron_masses": {"300 K": [5.5, 5.5, 5.7, 6.9], "600 K": [9.1, 9.1, 9.2, 10], "900 K": [12, 12, 12, 13]}, "seebeck_mass_in_electron_masses": {"300 K": [5.1, 5.1, 5.3, 6.5], "600 K": [5.6, 5.6, 5.6, 5.6], "900 K": [5.5, 5.5, 5.5, 5.5]}, "highest_power_factor_over_relaxation_time_1e10_W_per_m_K2_s": {"300 K": 10, "600 K": 13, "900 K": 15}, "doping_at_that_power_factor_per_cm3": {"300 K": 1e+21, "600 K": 1e+21, "900 K": 1e+21}, "seebeck_coefficient_at_that_power_factor_microvolt_per_K": {"300 K": 157, "600 K": 218, "900 K": 264}, "gap_of_these_bands_eV": 7.89}, "ground_state": {"method": "r²SCAN", "program": "dft", "energy_above_hull_meV_per_atom": 0, "magnetic_order": "none"}, "notes_on_the_results": {"notes": ["The holes are so heavy that they may hop rather than move in bands, which the calculation assumes.", "The bands are r²SCAN's, corrected by a fit to HSE06's own levels at 35 k-points. Near the edges the fit misses a point that is left out of it by about 5 meV, on average.", "The bands have a gap of 7.89 eV, against a gap of 6.99 eV in r²SCAN with spin–orbit coupling.", "Within 0.3 eV of their top, the valence bands have maxima at Γ (one valley), at a point near k = (0.28, 0.02, 0.1) (6 valleys, 0.10 eV lower), at M (one valley, 0.17 eV lower), at a point near k = (0.02, 0.23, 0.02) (one valley, 0.23 eV lower) and further off at other points. Here k is in the reciprocal axes of the conventional cell. Valleys with a barrier of under 15 meV between them count as one.", "The highest power factor is sought among the dopings of 10¹⁷ to 10²¹ per cm³ that give the coefficient the carriers' own sign, and leave the Fermi level within 0.5 eV of the gap. At 300, 600 and 900 K it is still rising at one of those limits.", "The remaining notes are on the crystal's structure and ground state.", "The crystal's relaxation began in space group P6_3 with 50 atoms in the primitive cell, and ended within 0.03 Å of the higher symmetry of space group P6_3/m."]}, "run_times": {"this_property": ["r²SCAN+SOC single point with band energies, 3 runs (50 atoms, 3×3×3 k-mesh): from 17 s (bands at 6 k-points) to 37 s (bands at 39 k-points) on 16 vCPUs (AMD EPYC), summing to 73 s.", "Gaussian-process model of a hybrid's correction to the bands, 3 runs: 1 to 2 s each on 4 vCPUs (AMD EPYC), summing to 5 s.", "HSE06+SOC single point with band energies, 3 runs (50 atoms, 3×3×3 k-mesh, light settings): from 2.9 min (bands at 9 k-points) to 3.9 min (bands at 11 k-points) on 32 vCPUs (AMD EPYC), summing to 10 min.", "BoltzTraP2, band interpolation and Boltzmann transport (50 atoms, 19 bands, 30 irreducible k-points): 5 s on 4 vCPUs (AMD EPYC).", "BoltzTraP2, band interpolation and search for valleys (50 atoms, 19 bands, 30 irreducible k-points): 2 s on 4 vCPUs (AMD EPYC).", "Together these used 5.7 vCPU-hours."]}}